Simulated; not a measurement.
{"formula": "RbSnSb", "space_group": "R3m", "property": "effective masses", "method": {"name": "r²SCAN+rVV10 without spin–orbit coupling or phonons, as the bare bands' conductivity masses, averaged over each edge's carriers at 300 K", "program": "The DFT code and BoltzTraP2 26.3.1", "known_error": "In our tests against HSE06 with spin–orbit coupling, r²SCAN's mean masses were 8% off for the electrons of 12 semiconductors and 13% off for the holes of nine, which were mostly too light."}, "notes": ["A carrier's mass is the harmonic mean over directions.", "The distance to the next band is the least at one k-point, among the states within 0.1 eV of the edge.", "Spin–orbit coupling on its heavy atoms can change the masses markedly.", "Coordinates of k are in the reciprocal axes of the conventional cell.", "The remaining notes are on the crystal's structure and ground state.", "Without spin–orbit coupling, a narrow gap in r²SCAN+rVV10 of a compound of Sb, Te, Hg or Tl can be too wide as well as too narrow.", "With spin–orbit coupling a gap in r²SCAN+rVV10 is usually too narrow, so it needn't be nearer the real one than the gap without."], "values": {"electron_mass_mₑ": 0.25, "electron_masses_by_direction_mₑ": {"in the ab plane": 0.21, "along c": 0.45}, "electron_density_of_states_mass_mₑ": 0.51, "effective_density_of_conduction_states_at_300_K_per_cm3": 9.1e+18, "conduction_bottom_at": "zone-boundary point k = (0, 0, 1.5)", "distance_to_the_next_conduction_band_eV": 1.12, "hole_mass_mₑ": 0.32, "hole_masses_by_direction_mₑ": {"in the ab plane": 1.2, "along c": 0.13}, "hole_density_of_states_mass_mₑ": 0.78, "effective_density_of_valence_states_at_300_K_per_cm3": 1.7e+19, "valence_top_at": "zone-boundary point k = (0, 0, 1.5)", "distance_to_the_next_valence_band_eV": 0.46}, "structure": {"cell": {"a": 4.394, "c": 20.647}, "sites": [["Rb", "3a", 0, 0, 0], ["Sn", "3a", 0, 0, 0.1996], ["Sb", "3a", 0, 0, 0.7974]], "relaxed_in": "r²SCAN+rVV10", "starting_structure": "a calculated one from the Alexandria database"}, "ground_state": {"method": "r²SCAN+rVV10", "program": "dft", "energy_above_hull_meV_per_atom": 0, "magnetic_order": "none"}, "run_times": {"this_property": ["r²SCAN+rVV10 single point with band energies, 7 runs (3 atoms, 196 k-points): from 8 s (bands at 1 k-point) to 28 s (bands at 277 k-points) on 4 vCPUs (Intel Xeon), summing to 2.3 min.", "BoltzTraP2, band interpolation and Boltzmann transport (3 atoms, 2 bands, 802 irreducible k-points): 32 s on 4 vCPUs (AMD EPYC).", "Together these used 11 vCPU-minutes."]}}